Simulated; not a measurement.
{"formula": "ScZn2", "space_group": "Imma", "property": "relaxed structure and formation energy", "method": {"name": "r²SCAN", "program": "dft", "known_error": "On alloys and other crystals with few anions or none in our tests, it missed measured formation enthalpies by 0.05 eV per atom and volumes by 1.5% on average. Its competing phases and elements may have used any of our builds. Put on one zero, their energies agreed within 0.13 meV per atom in nine of ten, but about one magnetic run in fifty ended in another state."}, "notes": ["The hull is built from a list of measured and predicted phases of these elements, in the same method. Most of those were relaxed by a learned potential and then loosely by DFT, which in a few left the potential's cell as it was.", "In our tests the cohesive energies of 22 transition metals missed by 0.4 eV per atom on average, and a compound carries its elements' errors in proportion.", "The states at the Fermi level are averaged over about 0.1 eV.", "The formation energy is relative to hcp Sc (ferromagnetic in r²SCAN, unlike the real metal; the moments lower that metal by about 40 meV per Sc atom) and hcp Zn."], "values": {"formation_energy_eV_per_atom": -0.41, "energy_above_hull_meV_per_atom": 0, "cohesive_energy_eV_per_atom": 2.73, "band_gap_eV": 0.0, "states_at_fermi_level_per_eV_per_atom": 0.49, "unenhanced_sommerfeld_coefficient_mJ_per_K2_per_mol_of_atoms": 1.16, "density_g_per_cm3": 5.68, "volume_Å3_per_atom": 17.12, "magnetic_order": "none", "dimensions_of_bonding": 3, "is_polar": false, "nearest_neighbours_Å": {"Zn–Zn": 2.48, "Sc–Zn": 2.91}, "neighbours": {"Sc": "12 Zn at 2.91 to 3.01 Å and 2 Sc at 3.25 Å", "Zn": "4 Zn (2 at 2.48, 1 at 2.49 and 1 at 2.86 Å) and 6 Sc at 2.91 to 3.01 Å"}, "lowest_mixture_of_other_formulas": [{"formula": "ScZn3", "space_group": "Pnma", "share_of_atoms": 0.667, "formation_energy_eV_per_atom": -0.359, "structure_is_by_analogy": true}, {"formula": "ScZn", "space_group": "Pm-3m", "share_of_atoms": 0.333, "formation_energy_eV_per_atom": -0.407, "structure_is_from": "the Materials Project"}], "energy_above_that_mixture_meV_per_atom": -34}, "structure": {"cell": {"a": 4.286, "b": 6.484, "c": 7.392}, "sites": [["Sc", "4e", 0, 0.25, 0.0182], ["Zn", "8h", 0, 0.0298, 0.6662]], "relaxed_in": "r²SCAN", "before_relaxation": {"source": "a calculated one from the Open Quantum Materials Database", "space_group": "Imma", "cell": {"a": 4.318, "b": 6.501, "c": 7.449}, "sites": [["Sc", "4e", 0, 0.25, 0.0193], ["Zn", "8h", 0, 0.0302, 0.6662]]}}, "notes_on_the_results": {"notes": ["DFT reaches this structure both by itself and after a learned potential has taken the relaxation's first steps. No distortion of lower symmetry was looked for, except any that an order of spins or orbitals brings, so the crystal may be unstable against one.", "Another structure of this formula, one built by analogy with a form of LuZn₂, in space group P6/mmm, lies 3 meV per atom above the crystal, which counts as a tie, and has nearly the same volume.", "No lower state came from starting with parallel or opposed spins."]}, "run_times": {"relaxation_and_ground_state": ["The learned potential PET-MAD, first guess at the structure, which DFT may not use (6 atoms): 9 s on 4 vCPUs (Intel Xeon).", "r²SCAN single point, 11 runs: from 6 s (6 atoms, 360 k-points, light settings) to 31 s (12 atoms, 180 k-points, spin-polarised, light settings) on 4 vCPUs (Intel Xeon), summing to 3.3 min.", "r²SCAN single point, 2 runs (12 atoms, 192 k-points, spin-polarised, light settings): 5 to 6 s each on 16 vCPUs.", "r²SCAN relaxation, 2 runs (6 atoms): 16 s (160 k-points, 4 steps) and 36 s (360 k-points, 7 steps) on 4 vCPUs (Intel Xeon).", "r²SCAN relaxation (6 atoms, 864 k-points, 4 steps): 12 s on 16 vCPUs (Intel Xeon).", "r²SCAN single point with band energies (6 atoms, 500 k-points, bands at 348 k-points): 10 s on 16 vCPUs (Intel Xeon).", "Together these used 26 vCPU-minutes."]}}